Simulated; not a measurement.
{"formula": "Ca3Zn2Si2", "space_group": "C2/m", "property": "Bader charges", "method": {"name": "r²SCAN, with Bader's analysis of the density", "program": "our DFT code", "known_error": "In our tests on over 100 crystals, our DFT code's and VASP's mean charges of an element differed by 0.01 e in the median, and by about 0.3 e at most, in perchlorates, where our DFT code's match a calculation with all the electrons."}, "notes": ["Sites are numbered by element in the order of the structure's list, and are given only where an element's atoms differ by 0.05 e or more.", "A Bader charge is not an oxidation state: in a salt it's usually smaller, and in an alloy it also counts how the atoms share the space.", "Our own script averages the atoms' charges, and gives any maximum of the density on a bond between two like atoms of a non-metal or metalloid to those atoms.", "Electrons between the atoms, as in an electride, count as an atom's unless the density has a maximum there."], "values": {"mean_charges_e": {"Ca": 1.35, "Zn": -0.58, "Si": -1.45}, "charges_of_unlike_sites_e": {"Ca1": 1.39, "Ca2": 1.33}, "mean_basin_volumes_Å3": {"Ca": 14.9, "Zn": 23.7, "Si": 34.0}}, "structure": {"cell": {"a": 10.718, "b": 4.508, "c": 7.016, "beta": 109.18}, "sites": [["Ca", "2a", 0, 0, 0], ["Ca", "4i", 0.1685, 0, 0.62], ["Zn", "4i", 0.3088, 0, 0.0676], ["Si", "4i", 0.4731, 0, 0.6613]], "relaxed_in": "r²SCAN", "starting_structure": "a calculated one from the Alexandria database"}, "ground_state": {"method": "r²SCAN", "program": "our DFT code", "energy_above_hull_meV_per_atom": 71, "magnetic_order": "none"}, "run_times": {"this_property": ["Our DFT code, r²SCAN single point with Bader charges (7 atoms, 525 k-points): 28 s on 4 vCPUs (AMD EPYC)."]}}